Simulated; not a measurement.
{"formula": "SrRu2O6", "space_group": "P6_3/mcm", "property": "magnetic ordering temperature, exchange couplings and magnons", "method": {"name": "r²SCAN linear response, with a classical Monte Carlo", "program": "The DFT code and UppASD 6.0.2", "known_error": "On insulators it came within a fifth of the measured ordering temperature for 10 of 16 in our first test, but within a quarter for only 3 of 11 in a second, where it gave 0.5 to 5 times the measured one."}, "notes": ["The spins are turned slightly, with all the electrons free to relax, and the energy is mapped on E = −Σ J e·e over pairs of unit vectors, so a positive J favours parallel spins.", "The response is on a k-mesh of 108 points, with 192 empty bands and a smearing of 0.05 eV.", "The Curie–Weiss temperature is much rougher than an ordering temperature, and can have the wrong sign where couplings compete.", "A coupling's neighbours are the number of such pairs that an atom of its first site has, on average.", "With the same couplings, quantum spins S would have mean-field and Curie–Weiss temperatures (S + 1)/S times as large as these classical ones.", "The remaining notes are on the crystal's structure and ground state.", "r²SCAN can choose the wrong magnetic order, or give one to a crystal that really has none."], "caution": "Some of these results are doubtful; see the notes after them.", "values": {"neel_temperature_K": 323, "mean_field_temperature_K": 792, "curie_weiss_temperature_K": -899, "model_keeps_the_order": true, "magnon_bandwidth_meV": 166, "mean_spins_with_what_they_induce_μB": {"Ru": 2.45}, "chief_couplings": [{"pair": "Ru–Ru", "distance_Å": 3.0, "neighbours": 3, "spins": "opposed", "J_meV": -67.6}, {"pair": "Ru–Ru", "distance_Å": 5.2, "neighbours": 6, "spins": "parallel", "J_meV": -1.8}, {"pair": "Ru–Ru", "distance_Å": 5.3, "neighbours": 2, "spins": "parallel", "J_meV": -1.7}, {"pair": "Ru–Ru", "distance_Å": 6.01, "neighbours": 3, "spins": "opposed", "J_meV": -3.8}]}, "measured": ["Measured on SrRu2O6 (P-31m): Néel temperature 560 K.", "Measured on SrRu2O6 (P-31m): Néel temperature 565 K (by neutron diffraction and magnetisation, on a powder)."], "structure": {"cell": {"a": 5.203, "c": 10.598}, "sites": [["Sr", "2a", 0, 0, 0.25], ["Ru", "4d", "1/3", "2/3", 0], ["O", "12k", 0.3779, 0, 0.0994]], "relaxed_in": "r²SCAN", "starting_structure": "a calculated one from the Open Quantum Materials Database"}, "ground_state": {"method": "r²SCAN", "program": "dft", "energy_above_hull_meV_per_atom": 0, "magnetic_order": "antiferromagnetic"}, "notes_on_the_results": {"notes": ["In this calculation it is an insulator.", "All of one atom's couplings add up to: Ru +205 meV. In such a sum each counts as positive where it favours this order. The model fades them out between 7 and 14 Å, and each sum is of the faded ones, though the chief couplings are given whole. In the model, parallel spins lie 219 meV per spin above this order, with the structure held.", "This order isn't quite stable in the model, but cooling it in UppASD finds nothing that is lower by a thousandth of its energy.", "In one direction its order has next to no stiffness, since its layers or chains are hardly coupled or since couplings cancel, and a lone layer or chain of such spins never quite orders. So the Monte Carlo's figure is only an estimate: the temperature at which the order spreads across the finite sample that was simulated, or across one of its layers. Whether and where the real crystal orders would depend on its anisotropy and on quantum fluctuations, which are left out.", "The magnons are from linear spin-wave theory without anisotropy, and a softer mode lies below the long waves, so no speed is given for them.", "The remaining notes are on the crystal's structure and ground state.", "Without a U, the gap in r²SCAN of a compound with moments on an open d shell can be several times too narrow.", "The ground state leaves out spin–orbit coupling, which is strong on Ru, and can change or remove the moments, and with them the order and any gap."]}, "run_times": {"this_property": ["r²SCAN single point (18 atoms, 75 k-points, spin-polarised, light settings): 13 s on 4 vCPUs (AMD EPYC).", "r²SCAN single point with exchange couplings (18 atoms, 108 k-points, spin-polarised): 2.4 min on 16 vCPUs (AMD EPYC).", "UppASD, classical Heisenberg Monte Carlo temperature scan with the model's ground state and spin waves (4 spins and 374 couplings per cell, supercells of some thousands of spins): 32 s on 16 vCPUs (Intel Xeon).", "Together these used 48 vCPU-minutes."]}}